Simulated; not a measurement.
{"subject": "A step of wet etching: the Si–Si bond of SiH₂(OH)–Si(SiH₃)(GeH₃)₂, attacked in water by HO₂⁻, as an oxidant, with 3 further water molecules", "context": "The cluster is a free molecule that stands for one site of SiGe, with no lattice to hold it. The etchant is met in the SC-1 clean. Clusters and etchants are crossed systematically, so this needn't be a workable etch, and one step's rate isn't a film's etch rate.", "cluster_smiles": "O[SiH2:1][Si:2]([SiH3])([GeH3])[GeH3]", "etchant_smiles": "[O-:3][OH:4]", "numbered_atoms": "1 is the centre, 2 leaves it, and 3 or an atom like it attacks, and parts from 4. Protons on N, O, S and halogens are free to move, so the names are of the starting forms.", "total_charge": -1, "method": {"search": "A learned potential (OrbMol-v2), with a correction for the solvent that we fitted to DFT, searched at random for the complexes, intermediates and saddles, with protons passing directly or by way of the other molecules. It kept only paths on which the named etchant breaks the named bond, though a water may bind the centre too, and which leave the cluster's other bonds whole. So an attack by another of the molecules, on another bond or on a capping group may be faster. Most of that search ran on a quicker network that we taught to copy the potential, which then refined the lowest. All structures are closed shells, so no path by way of radicals, or of the solid's own electrons and holes, was searched.", "structures_and_vibrations": "B3LYP-D4 in PySCF, in a C-PCM continuum of water with SMD's radii (but at least 2 Å for metals), then converged the lowest candidates, followed each saddle downhill to both its ends by relaxations in short steps, and gave the vibrations, by differences of its forces. Its basis is def2-SVP on H to F, and def2-TZVP on heavier atoms without the main groups' f functions, with diffuse functions on N, chalcogens and halogens. Every structure, vibration and energy here is from DFT or beyond. ", "energies": "Final energies are single points by PySCF, in the def2-TZVPD basis with density fitting, in SMD's continuum of water at 25 °C, with SMD18's radii for Br and I and at least 2 Å for each metal. Elements past Kr have def2's scalar-relativistic core potentials, and there is no other relativity, no spin–orbit coupling and no counterpoise correction. The second continuum is C-PCM, with 1.2 times the van der Waals radii (1.32 Å for H, and at least 2.4 Å for metals) and no surface tensions. The values in a vacuum are on the same structures. There most ions with two or more negative charges don't bind their last electrons, which only the basis holds in. CCSD(T) is a composite estimate of its basis limit in a vacuum, with ωB97M-V's solvation energy added: Hartree–Fock in quadruple zeta, MP2's correlation extrapolated from triple and quadruple zeta (both by PySCF), and Psi4's DLPNO-CCSD(T) less its local MP2 in triple zeta, with its normal cut-offs, but for a tight one on pairs and looser ones on triples. The bases are jun-cc-pV(n+d)Z for H, B to F and Al to Cl, cc-pwCVnZ for the d block, and aug-cc-pwCVnZ less its highest diffuse shell for the heavier p block, with core potentials from Cu on. The d block's outer cores and the heavier p block's d shells are correlated, and other cores are frozen. On 14 small reactions of ours, the local approximation was 0.014 eV (0.6% of their mean size) from canonical CCSD(T) on average, and at most 0.04 eV (3%), and bound every complex a little too weakly. ωB97M-V was repeated in def2-QZVPPD, as a check of the basis. Psi4 repeated ωB97M-V as a second code, with PCMSolver's IEF-PCM on the same spheres, in the median of five tilings. It began from PySCF's orbitals in a small basis, and took from PySCF SMD's surface tensions and any core potentials' integrals.", "charges_and_bond_orders": "Charges, Wiberg's bond orders (both in intrinsic atomic orbitals) and frontier levels are ωB97M-V's in SMD. Atoms are numbered by their lines in that point's own structure, and angles are in degrees.", "free_energies": "A free energy adds to each method's energy the zero-point and thermal terms of a rigid rotor and harmonic oscillator, with Grimme's free-rotor entropy for soft modes, at 1 mol/L. Each state is the lowest arrangement that was found for it, with no symmetry number or entropy of conformers, so values are for one bond. Changes of conformer and of hydrogen bonds, the moves of protons away from an intermediate's centre or within the reactants' and products' complexes, and a metal's uptake of water are all taken to be fast.", "barriers_and_rates": "The barrier is the largest rise in free energy along the path, from the separate reactants, their complex, or any intermediate that is reached before that rise's top. B3LYP-D4, with estimated thermal terms, judges which minima off the path are so reached. But where such a minimum seemed deep enough to raise the barrier, and its way in lay within about 30 kJ/mol of that top, ωB97M-V at 25 °C settles it for all methods. Every method's barrier is along the path that is lowest by ωB97M-V, which needn't be its own lowest. Rates are Eyring's, with no tunnelling or recrossing. The continuum is that of pure water at 25 °C at every temperature, which is a rough stand-in for a hot or concentrated bath, and its own entropy is counted in the energy. Bringing molecules together costs a gas's entropy here, so a barrier from the separate reactants probably grows too fast with temperature, by roughly 15 kJ/mol in 100 K, and these rates give no reliable activation energy."}, "known_errors": "These calculations missed their check against measurements, in every method. On 31 measured rates of molecules in water, ωB97M-V's barriers are 13 kJ/mol (17%) off on average, which is over a hundredfold in rate. It orders 49 of 53 clearly different pairs of molecules' rates rightly, but its differences are about as far off as the measured ones are large. Against 19 etch rates of Si, Ge and their compounds, each taken as one site's barrier, it's 27 kJ/mol (30%) off, and orders only 16 of 21 clear pairs rightly, so it doesn't predict selectivities. Its 22 activation energies are 30 kJ/mol (51%) too low on average. No molecule tested an oxidation, fluoride's attack on Si, or any bond of Si or Ge but Si–O, and nothing tested HfO₂, ZrO₂, a low-k film or any III–V compound but AlN. For Si–Si and Si–H bonds, ωB97M-V's barriers are 4 kJ/mol (5%) off on average against five etch rates of silicon, in baths with no oxidant. In our oxidations by peroxides, ωB97M-V is on average 14 kJ/mol (about 12% of the barrier) above CCSD(T) at 100 highest saddles whose O–O is over 1.7 Å, by up to 49, but on average level with it at 292 shorter ones. So a barrier with a long O–O is probably too high, and its choice between two mechanisms with unlike O–O lengths is unreliable. The products' complex is the lowest oxidised form that was found, which may lie further steps beyond the last saddle. In our own tests, three new searches in place of the one, with an earlier and less thorough way of following them up, moved 102 barriers by 4 kJ/mol (6%) on average, 13 of them by over 10, and by at most 26. Converging and vibrating the structures again in a triple-zeta basis on every atom moved 21 smaller cases' barriers by 1.2 kJ/mol (1.4%) on average, and by at most 4. The forces leave out the grid's response. Adding it, on a finer grid, moved 34 structures' free energies by 0.3 kJ/mol on average (0.4% of a typical barrier), and by at most 3.", "separate_reactants": {"about": "The zero of every level is the cluster alone at 1 mol/L, and the etchant together with its waters at 1 mol/L, each in the continuum. The etchant's waters are arranged as in a further search, for forms with fewer hydrogen bonds, whose softer vibrations lower the free energy. ", "cluster": {"centre": "Si2", "centre's_charge": 0.91, "centre's_neighbours": [{"atoms": "Si2–Si3", "group": "Si(Ge)(Ge)(Si), which leaves", "length_ang": 2.343, "bond_order": 0.95, "charge": -0.16}, {"atoms": "Si2–O1", "group": "OH", "length_ang": 1.67, "bond_order": 0.75, "charge": -0.91, "hydrogen_bonds_accepted": 0, "angle_from_the_leaving_atom": 111}, {"atoms": "Si2–H8", "group": "H", "length_ang": 1.483, "bond_order": 0.93, "charge": -0.15, "angle_from_the_leaving_atom": 112}, {"atoms": "Si2–H9", "group": "H", "length_ang": 1.49, "bond_order": 0.9, "charge": -0.17, "angle_from_the_leaving_atom": 110}], "highest_filled_eV": -9.358, "lowest_empty_eV": 0.706, "imaginary_modes_counted_as_real_per_cm": ["20i"]}, "etchant_with_its_waters": {"molecules": "HO₂⁻ + 3 H₂O", "highest_filled_eV": -8.871, "imaginary_modes_counted_as_real_per_cm": ["54i"]}}, "mechanism": "oxidation in several steps", "lowest_path_found": [{"point": "the reactants' complex", "molecules": "Ge₂Si₃H₁₁O⁻ + H₂O₂ + 3 H₂O", "free_energy_at_25_C_kJ_per_mol": {"ωB97M-V": 7.6, "PBE0-D3(BJ)": 2.0, "r²SCAN-D4": -0.6, "LC-ωPBE-D3(BJ)": 12.0, "ωB97M-V in C-PCM": 4.1}, "energy_without_thermal_terms_by_ωB97M-V_kJ_per_mol": -74.3, "centre": "Si2", "centre's_charge": 0.91, "centre's_neighbours": [{"atoms": "Si2–Si3", "group": "Si(Ge)(Ge)(Si), which leaves", "length_ang": 2.36, "bond_order": 0.9, "charge": -0.16}, {"atoms": "Si2–O1", "group": "O", "length_ang": 1.612, "bond_order": 0.91, "charge": -1.03, "hydrogen_bonds_accepted": 3, "angle_from_the_leaving_atom": 111}, {"atoms": "Si2–H13", "group": "H", "length_ang": 1.499, "bond_order": 0.88, "charge": -0.2, "angle_from_the_leaving_atom": 107}, {"atoms": "Si2–H14", "group": "H", "length_ang": 1.499, "bond_order": 0.88, "charge": -0.2, "angle_from_the_leaving_atom": 107}], "imaginary_modes_counted_as_real_per_cm": ["6i"]}, {"point": "saddle 1", "what": "Between the two ends of its descents, Si2–O7 forms.", "unstable_mode_per_cm": "75i", "that_mode_mostly_changes": ["Si2–O7"], "free_energy_at_25_C_kJ_per_mol": {"ωB97M-V": 34.5, "PBE0-D3(BJ)": 38.3, "r²SCAN-D4": 32.2, "LC-ωPBE-D3(BJ)": 43.8, "ωB97M-V in C-PCM": 29.2}, "energy_without_thermal_terms_by_ωB97M-V_kJ_per_mol": -48.1, "centre": "Si2", "centre's_charge": 0.92, "centre's_neighbours": [{"atoms": "Si2–Si3", "group": "Si(Ge)(Ge)(Si), which leaves", "length_ang": 2.351, "bond_order": 0.91, "charge": -0.13}, {"atoms": "Si2–O1", "group": "OH", "length_ang": 1.672, "bond_order": 0.75, "charge": -0.92, "hydrogen_bonds_accepted": 0, "angle_from_the_leaving_atom": 118}, {"atoms": "Si2–O7", "group": "O(O)", "length_ang": 2.377, "bond_order": 0.17, "charge": -0.54, "hydrogen_bonds_accepted": 2, "angle_from_the_leaving_atom": 84}, {"atoms": "Si2–H13", "group": "H", "length_ang": 1.51, "bond_order": 0.85, "charge": -0.23, "angle_from_the_leaving_atom": 102}, {"atoms": "Si2–H14", "group": "H", "length_ang": 1.488, "bond_order": 0.88, "charge": -0.19, "angle_from_the_leaving_atom": 113}]}, {"point": "intermediate 1", "what": "an adduct", "molecules": "Ge₂Si₃H₁₃O₃⁻ + 3 H₂O", "free_energy_at_25_C_kJ_per_mol": {"ωB97M-V": 8.6, "PBE0-D3(BJ)": 17.7, "r²SCAN-D4": 12.3, "LC-ωPBE-D3(BJ)": 17.1, "ωB97M-V in C-PCM": 5.0}, "energy_without_thermal_terms_by_ωB97M-V_kJ_per_mol": -78.1, "centre": "Si2", "centre's_charge": 0.93, "centre's_neighbours": [{"atoms": "Si2–Si3", "group": "Si(Ge)(Ge)(Si), which leaves", "length_ang": 2.384, "bond_order": 0.87, "charge": -0.15}, {"atoms": "Si2–O1", "group": "OH", "length_ang": 1.798, "bond_order": 0.52, "charge": -0.91, "hydrogen_bonds_accepted": 1, "angle_from_the_leaving_atom": 95}, {"atoms": "Si2–O7", "group": "O(O)", "length_ang": 1.87, "bond_order": 0.46, "charge": -0.55, "hydrogen_bonds_accepted": 1, "angle_from_the_leaving_atom": 93}, {"atoms": "Si2–H13", "group": "H", "length_ang": 1.493, "bond_order": 0.86, "charge": -0.2, "angle_from_the_leaving_atom": 125}, {"atoms": "Si2–H14", "group": "H", "length_ang": 1.499, "bond_order": 0.88, "charge": -0.21, "angle_from_the_leaving_atom": 111}]}, {"point": "saddle 2", "what": "Between the two ends of its descents, Si3–O8 forms, Si2–Si3 breaks, O7–O8 breaks and H12 moves from O1 to O7.", "unstable_mode_per_cm": "443i", "that_mode_mostly_changes": ["O7–O8", "Si3–O8"], "free_energy_at_25_C_kJ_per_mol": {"ωB97M-V": 35.5, "PBE0-D3(BJ)": 30.4, "r²SCAN-D4": -1.8, "LC-ωPBE-D3(BJ)": 66.7, "ωB97M-V in C-PCM": 23.4}, "energy_without_thermal_terms_by_ωB97M-V_kJ_per_mol": -47.7, "centre": "Si2", "centre's_charge": 1.06, "centre's_neighbours": [{"atoms": "Si2–Si3", "group": "Si(Ge)(Ge)(Si), which leaves", "length_ang": 2.5, "bond_order": 0.63, "charge": -0.13}, {"atoms": "Si2–O1", "group": "OH", "length_ang": 1.717, "bond_order": 0.64, "charge": -0.9, "hydrogen_bonds_accepted": 1, "angle_from_the_leaving_atom": 146}, {"atoms": "Si2–O8", "group": "O(O)", "length_ang": 1.747, "bond_order": 0.57, "charge": -0.58, "hydrogen_bonds_accepted": 1, "angle_from_the_leaving_atom": 72}, {"atoms": "Si2–H13", "group": "H", "length_ang": 1.516, "bond_order": 0.79, "charge": -0.25, "angle_from_the_leaving_atom": 85}, {"atoms": "Si2–H14", "group": "H", "length_ang": 1.491, "bond_order": 0.87, "charge": -0.21, "angle_from_the_leaving_atom": 104}], "other_changing_bonds": [{"atoms": "Si3–O8", "length_ang": 2.574, "bond_order": 0.15}, {"atoms": "O7–O8", "length_ang": 1.646, "bond_order": 0.8}]}, {"point": "the products' complex", "molecules": "Ge₂Si₃H₁₁O₂⁻ + 4 H₂O", "free_energy_at_25_C_kJ_per_mol": {"ωB97M-V": -501.0, "PBE0-D3(BJ)": -477.8, "r²SCAN-D4": -491.7, "LC-ωPBE-D3(BJ)": -486.4, "ωB97M-V in C-PCM": -504.1}, "energy_without_thermal_terms_by_ωB97M-V_kJ_per_mol": -574.7, "centre": "Si2", "centre's_charge": 1.34, "centre's_neighbours": [{"atoms": "Si2–Si3", "group": "Si(Ge)(Ge)(O)(Si), which leaves", "length_ang": 3.126, "bond_order": 0, "charge": 0.59}, {"atoms": "Si2–O1", "group": "O", "length_ang": 1.598, "bond_order": 0.93, "charge": -1.04, "hydrogen_bonds_accepted": 3}, {"atoms": "Si2–O8", "group": "O(Si)", "length_ang": 1.665, "bond_order": 0.68, "charge": -1.0, "hydrogen_bonds_accepted": 0}, {"atoms": "Si2–H13", "group": "H", "length_ang": 1.494, "bond_order": 0.84, "charge": -0.24}, {"atoms": "Si2–H14", "group": "H", "length_ang": 1.489, "bond_order": 0.85, "charge": -0.22}]}], "barrier": {"at_25_C_kJ_per_mol": {"ωB97M-V": 35.5, "PBE0-D3(BJ)": 38.3, "r²SCAN-D4": 32.9, "LC-ωPBE-D3(BJ)": 66.7, "ωB97M-V in C-PCM": 29.2}, "range_over_the_methods_kJ_per_mol": 37.5, "that_range_as_percent_of_ωB97M-V's_barrier": 106, "by_ωB97M-V_it_runs": "from the separate reactants to saddle 2", "its_parts_by_ωB97M-V_kJ_per_mol": {"energy_in_a_vacuum": -158.8, "the_continuum": 111.0, "zero_point_energy": 16.9, "thermal_enthalpy": -6.2, "minus_T_times_entropy": 72.5}, "the_same_rise_by_the_structures'_B3LYP-D4_kJ_per_mol": 42.3, "the_same_rise_in_repeats_kJ_per_mol": {"ωB97M-V/def2-QZVPPD": 36.7, "ωB97M-V by Psi4": 35.1}}, "rates": [{"celsius": 25, "barrier_by_ωB97M-V_kJ_per_mol": 35.5, "log10_of_the_rate_per_second_with_1_mol_per_L_of_etchant": {"ωB97M-V": 6.6, "PBE0-D3(BJ)": 6.1, "r²SCAN-D4": 7.0, "LC-ωPBE-D3(BJ)": 1.1, "ωB97M-V in C-PCM": 7.7}, "log10_of_the_dilute_rate_constant_from_the_separate_reactants_by_ωB97M-V_L_per_mol_s": 6.6}, {"celsius": 80, "barrier_by_ωB97M-V_kJ_per_mol": 48.0, "log10_of_the_rate_per_second_with_1_mol_per_L_of_etchant": {"ωB97M-V": 5.8, "PBE0-D3(BJ)": 5.4, "r²SCAN-D4": 6.2, "LC-ωPBE-D3(BJ)": 1.2, "ωB97M-V in C-PCM": 6.7}}], "net_reaction": {"about": "That bond's reaction with the neutral reagent, between separate molecules in the continuum with no explicit water, each at 1 mol/L but for water, which is pure. The path's own products may differ from these, as by taking up water. Against eight measured equilibria, ωB97M-V's net reactions are 28 kJ/mol (109%) too favourable for the four in which HF replaces a borate's OH, and 6 (47%) off on average for the rest.", "smiles": "OO + O[SiH2][Si]([SiH3])([GeH3])[GeH3] >> O + O[SiH2]O[Si]([SiH3])([GeH3])[GeH3]", "free_energy_at_25_C_kJ_per_mol": {"ωB97M-V": -501.8, "PBE0-D3(BJ)": -474.4, "r²SCAN-D4": -488.9, "LC-ωPBE-D3(BJ)": -489.8, "CCSD(T)": -509.9, "ωB97M-V in C-PCM": -502.3}, "energy_without_thermal_terms_by_ωB97M-V_kJ_per_mol": -517.9}, "other_saddles_or_held_points": {"about": "These are the structures' own B3LYP-D4 energies, with no thermal terms, above the reactants' complex. None is on the paths above.", "list": [{"between": ["the reactants' complex", "an intermediate with the bond whole"], "is_a_saddle": true, "energy_kJ_per_mol": 48.0, "changing_bonds_ang": ["Si–O 2.31"]}, {"between": ["the products' complex", "an intermediate with the bond whole"], "is_a_saddle": true, "energy_kJ_per_mol": 73.8, "changing_bonds_ang": ["Si–Si 2.41", "Si–O 2.34", "O–O 1.59"]}]}, "starts_in_the_search": 8213, "doubts": ["Some of these results are doubtful; see the notes after them."], "series": ["SiH₂(OH) bound to a larger piece of Si or SiGe, in which what changes is the group that leaves", "SiH₂(OH)–Si(SiH₃)(GeH₃)₂ with each etchant"], "structures_ang": {"the separate cluster": ["O 0.926 -2.848 -0.877", "Si 1.531 -1.292 -0.911", "Si -0.009 0.227 -0.011", "Si 0.881 2.394 -0.012", "Ge -2.026 0.162 -1.299", "Ge -0.486 -0.453 2.234", "H 0.564 -3.176 -0.039", "H 1.805 -1.030 -2.345", "H 2.819 -1.220 -0.166", "H 2.142 2.446 0.775", "H -0.087 3.348 0.592", "H 1.176 2.843 -1.399", "H -3.086 1.110 -0.699", "H -1.758 0.593 -2.756", "H -2.608 -1.266 -1.314", "H 0.783 -0.387 3.109", "H -1.008 -1.906 2.251", "H -1.561 0.455 2.867"], "the reactants' complex": ["O -0.918 -0.029 1.388", "Si 0.381 -0.960 1.598", "Si 1.774 -0.938 -0.306", "Si 3.438 -2.581 -0.193", "Ge 2.857 1.176 -0.604", "Ge 0.455 -1.334 -2.263", "O -3.996 1.728 0.229", "O -3.243 2.603 -0.639", "O -0.791 2.393 0.400", "O -2.804 1.210 2.849", "O -2.852 -0.623 -0.273", "H -3.655 0.819 -0.024", "H 0.026 -2.395 1.851", "H 1.218 -0.543 2.769", "H 4.319 -2.372 0.990", "H 4.299 -2.564 -1.407", "H 2.840 -3.940 -0.078", "H 1.864 2.251 -1.103", "H 3.475 1.688 0.716", "H 3.991 1.084 -1.650", "H 1.320 -1.376 -3.543", "H -0.305 -2.676 -2.166", "H -0.594 -0.215 -2.445", "H -2.316 2.566 -0.253", "H -0.777 1.452 0.766", "H -0.099 2.414 -0.278", "H -2.065 0.706 2.414", "H -3.302 1.551 2.081", "H -2.475 -0.647 -1.165", "H -2.066 -0.448 0.339"], "saddle 1": ["O -1.599 1.159 2.160", "Si -1.788 0.594 0.598", "Si -0.324 1.393 -1.058", "Si 0.052 -0.223 -2.709", "Ge 1.773 2.187 -0.235", "Ge -1.336 3.249 -2.189", "O 0.089 -0.707 1.258", "O 0.734 -0.163 2.452", "O -1.094 -2.773 2.407", "O 1.027 -4.417 1.581", "O 2.107 -2.149 0.331", "H -0.761 0.844 2.564", "H -3.060 1.338 0.269", "H -2.215 -0.815 0.382", "H 0.738 -1.430 -2.176", "H -1.241 -0.665 -3.302", "H 0.889 0.324 -3.813", "H 1.572 3.392 0.710", "H 2.681 2.650 -1.396", "H 2.552 1.107 0.551", "H -0.425 3.836 -3.291", "H -2.667 2.839 -2.863", "H -1.659 4.394 -1.200", "H 1.477 0.351 2.089", "H -0.688 -1.973 1.949", "H -1.933 -2.923 1.948", "H 1.496 -3.702 1.093", "H 0.224 -3.956 1.912", "H 1.329 -1.578 0.613", "H 2.053 -2.183 -0.635"], "intermediate 1": ["O -0.557 2.590 0.043", "Si 0.377 1.493 -1.033", "Si -0.765 -0.490 -0.364", "Si -2.545 -0.843 -1.846", "Ge -1.851 -0.338 1.768", "Ge 0.412 -2.571 -0.255", "O 1.645 0.549 -2.033", "O 1.052 -0.307 -3.046", "O 2.094 0.017 2.230", "O 3.442 -0.516 -0.201", "O 0.557 2.306 2.471", "H -1.522 2.532 -0.023", "H 1.624 2.019 -0.402", "H -0.197 2.051 -2.301", "H -3.381 0.386 -1.972", "H -2.077 -1.195 -3.215", "H -3.448 -1.939 -1.392", "H -2.579 1.009 1.980", "H -2.920 -1.449 1.922", "H -0.865 -0.516 2.945", "H 1.358 -2.823 -1.447", "H -0.599 -3.746 -0.224", "H 1.249 -2.681 1.041", "H 0.768 0.331 -3.725", "H 1.537 0.831 2.298", "H 1.465 -0.716 2.315", "H 2.974 -0.309 0.637", "H 2.817 -0.222 -0.904", "H -0.133 2.113 3.123", "H 0.069 2.435 1.610"], "saddle 2": ["O -0.282 -0.568 2.830", "Si 0.863 -0.162 1.616", "Si 1.344 -0.022 -0.833", "Si 0.885 1.825 -2.186", "Ge 0.379 -1.949 -1.888", "Ge 3.715 -0.360 -0.895", "O -0.943 1.949 2.113", "O -0.096 1.141 0.956", "O -3.569 2.012 1.003", "O -2.364 -0.053 -0.307", "O -2.144 -2.164 1.521", "H -0.819 0.226 3.032", "H 1.299 -1.607 1.483", "H 2.022 0.522 2.257", "H 1.478 3.065 -1.611", "H 1.414 1.694 -3.575", "H -0.584 2.046 -2.301", "H -0.168 -2.945 -0.836", "H 1.397 -2.735 -2.753", "H -0.801 -1.582 -2.818", "H 4.482 0.929 -0.517", "H 4.150 -1.455 0.109", "H 4.226 -0.800 -2.289", "H -1.826 2.002 1.678", "H -3.712 2.736 0.375", "H -3.300 1.240 0.445", "H -1.533 0.380 -0.016", "H -2.406 -0.851 0.268", "H -1.623 -2.847 1.071", "H -1.486 -1.669 2.069"], "the products' complex": ["O -0.001 -1.218 -1.342", "Si 0.918 -1.764 -0.154", "Si 0.898 0.633 1.853", "Si -0.891 -0.170 3.153", "Ge 0.177 2.547 0.600", "Ge 2.696 1.304 3.285", "O 0.822 0.814 -2.868", "O 1.469 -0.547 0.839", "O -2.432 -0.298 -0.916", "O -0.613 -2.481 -3.583", "O -3.087 -1.131 -3.517", "H 1.022 1.552 -2.274", "H 0.179 -2.709 0.736", "H 2.156 -2.433 -0.639", "H -2.017 -0.637 2.302", "H -0.466 -1.301 4.023", "H -1.385 0.931 4.025", "H -1.165 2.323 -0.130", "H 1.233 2.918 -0.467", "H 0.003 3.763 1.536", "H 2.217 2.379 4.284", "H 3.242 0.106 4.092", "H 3.863 1.898 2.466", "H 0.532 0.073 -2.264", "H -2.333 0.650 -0.744", "H -1.491 -0.634 -1.033", "H -0.002 -2.151 -4.258", "H -0.327 -2.032 -2.731", "H -2.251 -1.629 -3.660", "H -2.964 -0.756 -2.616"]}, "notes_on_the_results": {"doubts": ["For saddle 2: Psi4's energy in water changes by 0.11 eV on another tiling of its cavity."]}, "run_times": ["search by a learned potential (OrbMol-v2) plus a model of solvation (30 atoms): 855 s on 32 vCPUs (Intel Xeon).", "convergence of saddles, with the descents to their ends, by B3LYP-D4 in C-PCM water, in PySCF, 4 runs (30 atoms): 1,122 to 1,368 s each on 16 vCPUs (AMD EPYC, Intel Xeon).", "relaxation of the lowest candidates by B3LYP-D4 in C-PCM water, in PySCF, 3 runs (30 atoms): 659 to 925 s each on 16 vCPUs (AMD EPYC, Intel Xeon).", "vibrations by B3LYP-D4 in C-PCM water, in PySCF, 5 runs (30 atoms): 1,069 to 1,502 s each on 32 vCPUs (AMD EPYC, Intel Xeon).", "def2-TZVPD single points in PySCF, in four functionals in SMD water, and in ωB97M-V also in C-PCM and a vacuum, 7 runs (30 atoms): 666 to 1,118 s each on 8 vCPUs (AMD EPYC, Intel Xeon).", "search by a learned potential (OrbMol-v2) plus a model of solvation, 3 runs (12 to 19 atoms): 185 to 329 s each on 16 vCPUs (AMD EPYC).", "relaxation of the lowest candidates by B3LYP-D4 in C-PCM water, in PySCF, 2 runs (18 to 19 atoms): 242 to 351 s each on 8 vCPUs (AMD EPYC, Intel Xeon).", "vibrations by B3LYP-D4 in C-PCM water, in PySCF, 2 runs (18 to 19 atoms): 360 to 491 s each on 16 vCPUs (AMD EPYC).", "relaxation of the lowest candidates by B3LYP-D4 in C-PCM water, in PySCF, 3 runs (3 to 12 atoms): 17 to 139 s each on 4 vCPUs (AMD EPYC).", "vibrations by B3LYP-D4 in C-PCM water, in PySCF, 3 runs (3 to 12 atoms): 7 to 170 s each on 4 vCPUs (AMD EPYC).", "search by a learned potential (OrbMol-v2) plus a model of solvation, 2 runs (3 to 4 atoms): 10 to 60 s each on 4 vCPUs (AMD EPYC).", "ωB97M-V/def2-QZVPPD single point in SMD water, in PySCF, 5 runs (30 atoms): 241 to 405 s each on 32 vCPUs (AMD EPYC, Intel Xeon).", "def2-TZVPD single points in PySCF, in four functionals in SMD water, and in ωB97M-V also in C-PCM and a vacuum, 5 runs (3 to 19 atoms): 18 to 397 s each on 4 vCPUs (AMD EPYC, Intel Xeon).", "ωB97M-V/def2-QZVPPD single point in SMD water, in PySCF (18 atoms): 332 s on 8 vCPUs (AMD EPYC).", "ωB97M-V/def2-QZVPPD single point in SMD water, in PySCF (12 atoms): 68 s on 4 vCPUs (Intel Xeon)."]}